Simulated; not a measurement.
{"material": "amorphous SiO₂/largely crystalline HfO₂ with an oxide layer of Nb", "family": "dipole layers between amorphous silica and largely crystalline hafnia", "design": {"dopant": "Nb", "codopant": null, "share": 50}, "added_cations_1e14_per_cm2": {"Nb": 7.26}, "method": "Learned potentials made this structure. NEP89 quenched the two films, and PET-MAD relaxed them, and then, with every mass set to 25 u, melted the middle of the stack at 5000 K, held it at 3200 K for 4.5 ps, cooled it to 1400 K in 9 ps and then to 100 K, and relaxed it. r²SCAN at 500 eV (PAW, Γ point, dipole correction) then relaxed it for up to 12 steps, towards 0.12 eV/Å. Atoms tagged 0 stayed where the potentials put them, and those tagged 2 moved as one body. The undoped stacks' and crystalline oxides' values were calculated beforehand in the DFT code, with the same PAW files. A threshold shift is the vacuum step of a blank, which is the same stack with a layer of HfO₂, less this stack's.", "check_against_measurements": "This method missed its check: for six elements, differences between mean shifts were 0.32 V off, where 0.25 was allowed and predicting no change gives 0.44. That supports a large change's direction, and not its size. The other quantities are unchecked. No measured shift was compared for Nb.", "limits": "There is no silicon channel, gate metal or fixed charge, and the layer was put at the interface by hand. The potentials have no explicit long-range electrostatics. PET-MAD's energies favour large dipoles more than r²SCAN's do, so it probably exaggerates differences between layers. The slab's free faces can set its gap. The melt's height is fixed by an assumed volume for each oxide, which the added thickness mostly repeats.", "note": "This is one small glass. Its step scatters from glass to glass by 0.6 to 1.2 V, depending on the layer, so only the mean of many is a prediction. A state's shares are as the DFT code divides it among the atoms, and another division would give other shares.", "zero_of_the_shifts": "The blank only adds HfO₂ to HfO₂, which should shift nothing, yet its vacuum step lies 0.26 ± 0.05 V from that of the stack with no layer, for an unknown cause. So the zero of these shifts is unsure by about that much, and those from the blank were mostly more negative than the measured ones. This layer's mean shift is negative from the blank and positive from the stack with no layer, so the calculation doesn't show which way it moves a threshold.", "threshold_shift_of_all_cells_V": {"mean": -0.194, "standard_error": 0.054, "cells": 128, "mean_from_the_stack_with_no_layer": 0.071}, "r2SCAN": {"vacuum_step_hafnia_less_silica_eV": -1.366, "slab_gap_eV": 3.076, "highest_filled_state_shares": {"O": 0.95, "Si": 0.0, "Hf": 0.05, "Nb": 0.0}, "lowest_empty_state_shares": {"O": 0.33, "Si": 0.0, "Hf": 0.03, "Nb": 0.64}, "threshold_shift_V": 0.136, "largest_force_left_eV_per_angstrom": 0.08, "dopants": {"Nb": {"effective_coordination_number": 4.71, "oxygen_bond_angstrom": 1.922, "share_of_its_oxygens_on_Si": 0.03, "share_of_its_oxygens_on_Hf": 0.67}}, "Si_O_Si_bridges": 47, "oxygens_on_one_Si": 2, "O_O_bonds": 0}, "structure_from_the_learned_potentials": {"cell_angstrom": [10.5, 10.5, 30.0], "elements": "O Si O O Si Si O O O O O Si O Si O Si O O Si O O O O Si Si O Si O Si O Si O O O Si Si O O Si O O O Si O Si O Si Si Si O O O Si Si O O O Si O O O O O O O Si O O O O O O O O O Hf Hf O O O O O O O O Hf O O O O O O O Hf O O O O O O Hf Hf O O O O Hf O Hf Hf O O O Hf Hf O O O O Hf O O O Hf O Hf O O O Hf Hf Hf O Hf O Hf O Hf Hf Hf Hf O O Hf O O O O Nb Nb O O Nb O O O Nb O Nb O O O O O O Nb O O O O Nb Nb", "tags": "1000001100100110001011011011110010101011100100010011000011100010000010102122111222221221122212122111122111111221111212211121222222222211112211111111111111111111111111111111", "positions_angstrom": [[8.44, 9.395, 9.759], [5.124, 1.172, 6.354], [5.323, 3.706, 8.692], [8.865, 1.651, 6.057], [7.66, 2.62, 6.576], [10.136, 1.412, 7.027], [8.025, 1.141, 12.404], [3.584, 0.392, 10.885], [8.237, 4.099, 6.324], [4.528, 6.225, 8.698], [10.431, 8.319, 12.41], [8.641, 9.618, 8.184], [7.549, 8.554, 5.332], [3.857, 1.321, 12.245], [3.554, 2.814, 11.764], [0.167, 6.698, 8.718], [8.772, 8.165, 7.482], [3.753, 8.69, 9.159], [2.845, 9.996, 9.666], [9.89, 0.076, 7.906], [1.507, 2.606, 10.073], [5.394, 1.15, 12.705], [0.75, 8.021, 7.922], [9.612, 7.152, 11.671], [0.982, 9.539, 12.138], [2.434, 0.303, 8.218], [7.308, 8.623, 10.641], [8.06, 7.544, 11.552], [2.423, 3.611, 10.98], [3.24, 4.593, 10.049], [5.025, 7.752, 8.743], [9.002, 6.321, 5.514], [6.307, 1.726, 10.373], [10.246, 2.674, 8.056], [9.541, 1.508, 12.006], [6.013, 2.256, 8.889], [0.147, 0.418, 12.434], [3.163, 4.462, 7.295], [10.439, 2.765, 9.641], [1.457, 4.433, 11.989], [6.517, 9.751, 11.448], [3.552, 1.296, 5.974], [1.809, 5.321, 6.993], [2.056, 9.361, 13.335], [9.44, 5.14, 6.542], [1.423, 5.681, 8.546], [2.34, 0.419, 6.608], [10.339, 4.342, 11.897], [8.935, 7.883, 5.874], [7.305, 10.165, 7.46], [1.55, 9.504, 10.582], [3.606, 7.565, 15.923], [4.047, 4.688, 8.687], [1.264, 8.144, 6.373], [5.156, 1.198, 7.992], [0.493, 4.634, 6.272], [6.245, 7.828, 9.764], [6.607, 0.838, 11.704], [9.943, 4.163, 10.314], [9.471, 5.82, 8.02], [0.996, 1.225, 6.202], [10.416, 8.448, 5.469], [9.699, 5.716, 12.442], [2.024, 6.709, 6.126], [6.22, 2.295, 5.864], [6.49, 9.203, 6.411], [7.465, 2.416, 8.18], [5.609, 8.139, 7.267], [10.295, 7.032, 10.218], [2.268, 9.375, 6.086], [9.597, 1.603, 10.383], [5.518, 10.246, 5.677], [4.34, 4.968, 24.618], [7.177, 6.922, 19.764], [6.824, 10.217, 22.85], [8.299, 3.217, 24.237], [4.058, 8.969, 17.643], [10.5, 10.08, 18.655], [8.294, 7.404, 14.291], [1.575, 3.214, 22.851], [4.342, 8.466, 24.614], [6.822, 3.218, 22.854], [9.547, 3.226, 22.65], [4.343, 1.467, 24.615], [6.146, 8.976, 17.128], [5.71, 4.968, 23.144], [4.3, 10.219, 22.657], [7.492, 3.98, 15.951], [0.418, 6.973, 19.048], [1.575, 6.714, 22.853], [1.9, 1.462, 24.665], [9.594, 1.469, 24.603], [10.231, 4.472, 18.472], [0.461, 4.964, 23.136], [0.275, 1.373, 21.057], [7.154, 8.468, 24.665], [1.899, 4.962, 24.666], [6.776, 2.359, 18.275], [0.214, 8.857, 20.91], [5.742, 4.801, 21.038], [10.02, 3.074, 20.3], [0.464, 8.463, 23.134], [4.296, 6.719, 22.659], [5.592, 1.472, 21.065], [3.0, 8.953, 19.715], [1.619, 0.735, 16.089], [1.914, 9.03, 15.313], [1.664, 3.32, 19.792], [4.367, 10.326, 20.584], [0.465, 1.463, 23.133], [7.155, 1.466, 24.664], [3.293, 2.555, 17.117], [4.741, 7.214, 18.416], [6.854, 0.263, 17.784], [3.37, 3.014, 20.741], [1.9, 8.465, 24.665], [3.143, 1.344, 13.742], [6.824, 6.717, 22.855], [1.577, 10.215, 22.848], [9.012, 5.98, 19.752], [5.315, 8.494, 21.035], [0.162, 5.049, 20.914], [9.593, 4.969, 24.61], [4.988, 6.574, 20.454], [9.595, 8.466, 24.605], [8.3, 6.715, 24.238], [4.295, 3.222, 22.659], [9.547, 6.718, 22.649], [7.153, 4.967, 24.668], [3.045, 3.213, 24.243], [8.301, 10.216, 24.235], [5.712, 1.466, 23.143], [9.55, 10.218, 22.649], [3.047, 10.213, 24.241], [8.268, 4.273, 20.307], [6.857, 7.121, 17.743], [2.941, 1.155, 20.784], [1.603, 5.234, 19.218], [3.047, 6.713, 24.243], [5.713, 8.468, 23.143], [9.342, 0.039, 20.489], [8.462, 0.529, 16.601], [4.649, 3.092, 19.262], [6.674, 2.997, 20.238], [1.982, 8.844, 17.44], [8.196, 5.554, 17.922], [4.432, 4.3, 15.702], [10.148, 2.695, 16.063], [9.187, 4.226, 16.747], [7.424, 5.64, 14.711], [0.884, 7.304, 15.308], [5.38, 1.61, 16.131], [4.154, 5.889, 16.613], [2.577, 5.455, 17.496], [7.769, 10.049, 19.328], [3.804, 10.018, 15.844], [9.619, 7.86, 15.533], [3.226, 5.536, 20.326], [1.149, 8.724, 19.231], [6.153, 6.484, 15.86], [10.367, 9.611, 15.569], [9.481, 5.534, 15.514], [9.856, 2.984, 12.656], [4.851, 0.086, 18.609], [6.744, 5.04, 13.272], [10.212, 0.997, 16.935], [8.287, 1.805, 20.67], [9.874, 1.924, 18.521], [8.706, 7.876, 17.138], [5.528, 5.027, 17.855], [3.44, 1.342, 15.625], [5.124, 3.159, 17.326]]}, "structure_after_r2SCAN": {"cell_angstrom": [10.5, 10.5, 30.0], "elements": "O Si O O Si Si O O O O O Si O Si O Si O O Si O O O O Si Si O Si O Si O Si O O O Si Si O O Si O O O Si O Si O Si Si Si O O O Si Si O O O Si O O O O O O O Si O O O O O O O O O Hf Hf O O O O O O O O Hf O O O O O O O Hf O O O O O O Hf Hf O O O O Hf O Hf Hf O O O Hf Hf O O O O Hf O O O Hf O Hf O O O Hf Hf Hf O Hf O Hf O Hf Hf Hf Hf O O Hf O O O O Nb Nb O O Nb O O O Nb O Nb O O O O O O Nb O O O O Nb Nb", "tags": "1000001100100110001011011011110010101011100100010011000011100010000010102122111222221221122212122111122111111221111212211121222222222211112211111111111111111111111111111111", "positions_angstrom": [[8.442, 9.383, 9.761], [5.124, 1.172, 6.354], [5.323, 3.706, 8.692], [8.865, 1.651, 6.057], [7.66, 2.62, 6.576], [10.136, 1.412, 7.027], [8.043, 1.164, 12.416], [3.604, 0.357, 10.812], [8.237, 4.099, 6.324], [4.528, 6.225, 8.698], [10.245, 8.36, 12.336], [8.641, 9.618, 8.184], [7.549, 8.554, 5.332], [3.859, 1.245, 12.177], [3.54, 2.765, 11.8], [0.167, 6.698, 8.718], [8.772, 8.165, 7.482], [3.753, 8.69, 9.159], [2.825, 9.974, 9.636], [9.89, 0.076, 7.906], [1.528, 2.58, 10.069], [5.389, 1.142, 12.683], [0.75, 8.021, 7.922], [9.548, 7.11, 11.619], [0.915, 9.477, 12.072], [2.434, 0.303, 8.218], [7.305, 8.618, 10.642], [7.989, 7.436, 11.481], [2.446, 3.577, 10.984], [3.256, 4.563, 10.055], [5.025, 7.752, 8.743], [9.002, 6.321, 5.514], [6.322, 1.696, 10.361], [10.246, 2.674, 8.056], [9.569, 1.488, 12.016], [6.013, 2.256, 8.889], [0.177, 0.395, 12.456], [3.163, 4.462, 7.295], [10.46, 2.732, 9.64], [1.488, 4.418, 11.984], [6.576, 9.743, 11.504], [3.552, 1.296, 5.974], [1.809, 5.321, 6.993], [2.003, 9.052, 13.18], [9.44, 5.14, 6.542], [1.423, 5.681, 8.546], [2.34, 0.419, 6.608], [10.376, 4.317, 11.88], [8.935, 7.883, 5.874], [7.305, 10.165, 7.46], [1.506, 9.509, 10.529], [3.483, 6.833, 15.592], [4.047, 4.688, 8.687], [1.264, 8.144, 6.373], [5.156, 1.198, 7.992], [0.493, 4.634, 6.272], [6.219, 7.869, 9.767], [6.628, 0.841, 11.712], [9.969, 4.131, 10.306], [9.471, 5.82, 8.02], [0.996, 1.225, 6.202], [10.416, 8.448, 5.469], [9.718, 5.69, 12.391], [2.024, 6.709, 6.126], [6.22, 2.295, 5.864], [6.49, 9.203, 6.411], [7.465, 2.416, 8.18], [5.609, 8.139, 7.267], [10.3, 7.024, 10.208], [2.268, 9.375, 6.086], [9.629, 1.57, 10.392], [5.518, 10.246, 5.677], [4.214, 4.188, 24.294], [7.052, 6.137, 19.428], [6.698, 9.437, 22.527], [8.173, 2.438, 23.914], [3.955, 8.23, 17.317], [10.372, 9.305, 18.332], [8.082, 6.845, 14.154], [1.448, 2.434, 22.528], [4.216, 7.686, 24.291], [6.695, 2.438, 22.531], [9.421, 2.446, 22.326], [4.216, 0.687, 24.291], [6.041, 8.246, 16.796], [5.583, 4.188, 22.821], [4.174, 9.439, 22.334], [7.429, 3.276, 15.525], [0.315, 6.204, 18.715], [1.448, 5.934, 22.53], [1.774, 0.682, 24.341], [9.468, 0.69, 24.28], [10.101, 3.72, 18.132], [0.335, 4.185, 22.813], [0.155, 0.598, 20.736], [7.028, 7.689, 24.342], [1.773, 4.182, 24.343], [6.663, 1.641, 18.003], [0.085, 8.08, 20.583], [5.627, 4.044, 20.726], [9.893, 2.308, 19.988], [0.338, 7.683, 22.811], [4.17, 5.94, 22.336], [5.492, 0.663, 20.751], [2.884, 8.174, 19.406], [1.499, 0.033, 15.867], [1.805, 8.344, 15.042], [1.526, 2.548, 19.454], [4.252, 9.546, 20.27], [0.338, 0.684, 22.81], [7.029, 0.686, 24.341], [3.147, 1.84, 16.907], [4.63, 6.46, 18.07], [6.716, -0.449, 17.45], [3.19, 2.233, 20.455], [1.774, 7.686, 24.342], [3.039, 1.014, 13.573], [6.697, 5.937, 22.532], [1.451, 9.435, 22.525], [8.899, 5.204, 19.39], [5.209, 7.718, 20.708], [0.045, 4.287, 20.582], [9.467, 4.19, 24.287], [4.877, 5.804, 20.117], [9.468, 7.686, 24.282], [8.174, 5.936, 23.915], [4.168, 2.443, 22.336], [9.421, 5.938, 22.326], [7.026, 4.187, 24.344], [2.919, 2.433, 23.92], [8.174, 9.436, 23.912], [5.586, 0.687, 22.82], [9.424, 9.438, 22.326], [2.921, 9.434, 23.917], [8.149, 3.512, 19.968], [6.753, 6.407, 17.426], [2.822, 0.376, 20.477], [1.487, 4.465, 18.894], [2.92, 5.933, 23.92], [5.586, 7.688, 22.819], [9.215, -0.716, 20.161], [8.32, -0.185, 16.27], [4.522, 2.322, 19.019], [6.561, 2.232, 19.982], [1.877, 8.11, 17.139], [8.05, 4.784, 17.56], [4.297, 3.534, 15.435], [10.028, 1.961, 15.794], [9.087, 3.529, 16.384], [7.332, 4.979, 14.4], [0.759, 6.65, 14.882], [5.238, 0.88, 15.925], [4.036, 5.156, 16.285], [2.464, 4.722, 17.174], [7.641, 9.319, 18.978], [3.684, 9.328, 15.561], [9.501, 7.168, 15.303], [3.109, 4.77, 19.981], [1.034, 7.961, 18.922], [6.016, 5.731, 15.574], [10.257, 8.915, 15.385], [9.388, 4.898, 15.197], [9.895, 2.967, 12.655], [4.732, -0.67, 18.304], [6.766, 4.45, 12.887], [10.075, 0.243, 16.647], [8.168, 1.038, 20.382], [9.731, 1.14, 18.251], [8.656, 7.123, 16.956], [5.4, 4.267, 17.576], [3.293, 0.669, 15.419], [4.988, 2.434, 17.115]]}, "run_times": ["melt and quench of 2 cells with the learned potential PET-MAD, 64 runs (172 atoms): 2,460 to 5,323 s each on 4 vCPUs (AMD EPYC, Intel Xeon).", "r²SCAN relaxation, 128 runs (172 atoms): 103 to 619 s each on 16 vCPUs (AMD EPYC, Intel Xeon).", "HSE06 single point, 4 runs (172 atoms): 422 to 573 s each on 16 vCPUs (AMD EPYC)."]}